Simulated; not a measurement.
{"formula": "YOs2", "space_group": "P6_3/mmc", "property": "relaxed structure and ground state", "method": {"name": "r²SCAN", "program": "ABINIT 10.8.3", "in_general": "The crystal is relaxed with density functional theory in ABINIT, a plane-wave PAW code, using r²SCAN, a meta-GGA functional, with spin. DFT starts from a learned potential's guess (PET-MAD or PET-OMat) where that lies near the starting structure, and from the starting structure too where the guess goes far. A few collinear magnetic orders are tried wherever a moment survives, and the relaxation keeps the starting symmetry unless such an order lowers it. All this is at 0 K, for perfectly ordered crystals, without zero-point energy, spin–orbit coupling, a Hubbard U or long-range dispersion forces. ABINIT's PAW files are the JTH set, which was made with PBE."}, "structure": {"cell": {"a": 5.276, "c": 8.906}, "sites": [["Y", "4f", "1/3", "2/3", 0.0657], ["Os", "2a", 0, 0, 0], ["Os", "6h", 0.8287, 0.6574, 0.25]], "relaxed_in": "r²SCAN", "starting_structure": "a calculated one from the Materials Project", "before_relaxation": {"space_group": "P6_3/mmc", "cell": {"a": 5.278, "c": 8.931}, "sites": [["Y", "4f", "1/3", "2/3", 0.0657], ["Os", "2a", 0, 0, 0], ["Os", "6h", 0.8288, 0.6576, 0.25]]}}, "values": {"volume_Å3_per_atom": 17.89, "density_g_per_cm3": 14.52, "formation_energy_eV_per_atom": -0.348, "band_gap_eV": 0.0, "magnetic_order": "none"}, "notes_on_the_results": {"notes": ["Relaxed YOs₂: space group P6_3/mmc, 12 atoms in the primitive cell, 17.89 Å³ per atom, 14.52 g/cm³", "Neighbours: Y has 12 Os (3 at 3.10, 6 at 3.11 and 3 at 3.18 Å) and 4 Y (3 at 3.26 and 1 at 3.28 Å). Os1 has 6 Os at 2.72 Å and 6 Y at 3.10 Å [icosahedron]. Os2 has 6 Os (2 at 2.56, 2 at 2.71 and 2 at 2.72 Å) and 6 Y (4 at 3.11 and 2 at 3.18 Å) [icosahedron].", "Formation energy: −0.348 eV per atom, from hcp Y (space group P6_3/mmc, ferromagnetic in r²SCAN, unlike the real metal; the moments lower it by about 40 meV per atom) and hcp Os (space group P6_3/mmc).", "Magnetism: no moments. No lower state came from starting with parallel or opposed spins.", "Band gap (r²SCAN): none, so it is a metal. The density of states at the Fermi level, averaged over about 0.1 eV, is 1.07 per eV per atom."]}, "run_times": {"this_calculation": ["ABINIT, r²SCAN single point, 10 runs (12 atoms): from 1.9 min (144 k-points, light settings) to 13 min (144 k-points, spin-polarised, light settings) on 16 vCPUs, summing to 66 min.", "The learned potential PET-OMat, finite-difference Hessian to precondition DFT's relaxation, 2 runs (12 atoms): 9 to 10 s each on 4 vCPUs (AMD EPYC).", "ABINIT, r²SCAN relaxation, 2 runs (12 atoms): 5.4 min (320 k-points, 2 steps) and 9.1 min (144 k-points, 3 steps) on 16 vCPUs.", "ABINIT, r²SCAN single point with band energies (12 atoms, 320 k-points, bands at 64 k-points): 5.1 min on 16 vCPUs (Intel Xeon).", "Together these used 23 vCPU-hours."]}}